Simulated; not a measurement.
{"formula": "CuPt2Se4", "space_group": "Fd-3m", "property": "orbital make-up of the electronic states", "method": {"name": "r²SCAN, with Löwdin's projections of the states", "program": "our DFT code", "known_error": "In our tests on 61 crystals, our DFT code and VASP agreed within 0.05 eV on a centre and 1 point on a share nine times in ten, but another choice of orbitals often changes a share by 10 to 60% of itself, and typically moves a centre by 0.1 eV, or by 0.3 for an early metal's d and 0.7 for a metal's p."}, "notes": ["Our DFT code projects the states on free atoms' orbitals, made orthogonal by Löwdin's method, and our own script averages over energy, so counts and shares are approximate.", "A shell's centre is the mean energy of the middle 80% of its filled states, over all its element's atoms, and its marks are the means around their 10% and 90% points. Its count includes its share of the bonds, so a formally empty shell has one too.", "Energies are from the Fermi level, and states are counted down to −12 eV, or −17 for Se 4p. A shell may have gaps between its marks, so its centre is a mean and needn't be a level. Weight in a distant band can pull a mark far out, and the centre too.", "Densities of states are of both spins, and are converged to about 5%, except beside narrow peaks and in dips. Those at the Fermi level are averaged over about 0.1 eV, so beside a steep edge they take in its tail.", "The rest of the states lies in shells that aren't named, such as most elements' outer s, or in no orbital, as between the atoms. Most metals' empty p shells aren't projected on, so their neighbours' counts and shares take in part of that weight.", "These states are calculated without spin–orbit coupling, which would split Pt 5d and Se 4p."], "caution": "The crystal's structure or ground state is in some doubt; see the notes after the results.", "structure": {"origin_choice": 2, "cell": {"a": 10.481}, "sites": [["Cu", "8a", 0.125, 0.125, 0.125], ["Pt", "16d", 0.5, 0.5, 0.5], ["Se", "32e", 0.2587, 0.2587, 0.2587]], "relaxed_in": "r²SCAN", "starting_structure": "a calculated one from the Alexandria database"}, "values": {"filled_shells": {"Cu 3d": {"electrons_per_atom": 9.7, "centre_eV": -2.91, "lower_mark_eV": -4.2, "upper_mark_eV": -1.9}, "Pt 5d": {"electrons_per_atom": 8.5, "centre_eV": -4.49, "lower_mark_eV": -6.5, "upper_mark_eV": -2.4}, "Se 4p": {"electrons_per_atom": 4.4, "centre_eV": -4.56, "lower_mark_eV": -7.0, "upper_mark_eV": -1.5}}, "states_at_the_fermi_level_per_eV_per_atom": 0.58, "mean_states_per_eV_per_atom_in_ranges_from_the_fermi_level": {"−1.5 to 0 eV": 0.29, "−0.3 to 0 eV": 0.4, "0 to 0.3 eV": 0.52, "0 to 1.5 eV": 0.66}, "shares_at_the_fermi_level_percent": {"Se 4p": 46, "Pt 5d": 36, "Cu 3d": 3, "the rest": 14}, "states_at_the_fermi_level_per_eV_per_atom_of_its_element": {"Cu 3d": 0.13, "Pt 5d": 0.74, "Se 4p": 0.47}}, "ground_state": {"method": "r²SCAN", "program": "our DFT code", "energy_above_hull_meV_per_atom": 45, "magnetic_order": "none"}, "notes_on_the_results": {"notes": ["Within 1.5 eV of the Fermi level the density of states, per eV and atom and averaged over about 0.1 eV, is highest (0.80) at +1.35 eV. It stays above half of that from −0.13 to +1.48 eV. Unaveraged, it is under 0.002, as in a gap or a very light band, from about −0.88 to −0.63 eV.", "The remaining notes are on the crystal's structure and ground state.", "Another structure of this formula, one built by analogy with a form of CuPt₂S₄, in space group P2/m, lies 30 meV per atom below the crystal."]}, "run_times": {"this_property": ["Our DFT code, r²SCAN single point with density of states (14 atoms, 6×6×6 k-mesh, 11×11×11 k-mesh for the density of states): 27 s on 16 vCPUs (Intel Xeon)."]}}